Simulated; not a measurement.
{"formula": "CrN2", "space_group": "P6_3/mmc", "property": "spin–orbit splittings at the band edges", "method": {"name": "r²SCAN with spin–orbit coupling", "program": "dft", "known_error": "In our tests on 11 semiconductors with no atom heavier than tellurium, r²SCAN's split-off energies were typically 5% under the measured ones (in Carrier and Wei, arXiv:cond-mat/0403409), while its gaps are usually too narrow, and its spin splittings have had only one test against measurement (Sakano et al., arXiv:1205.3005)."}, "notes": ["The bands, and so the gap, were made self-consistent with spin–orbit coupling, with no atom moved.", "The crystal has an inversion, which with time reversal keeps every level twofold, so no band's spins are split."], "values": {"r²SCAN_gap_without_the_coupling_eV": 0.75, "r²SCAN_gap_with_the_coupling_eV": 0.72, "valence_top_at": "H", "conduction_bottom_at": "H", "valence_spin_splitting_meV": 0, "valence_spin_splitting_coefficient_α_eV_Å": 0, "conduction_spin_splitting_meV": 0, "conduction_spin_splitting_coefficient_α_eV_Å": 0}, "structure": {"cell": {"a": 2.714, "c": 7.32}, "sites": [["Cr", "2c", "1/3", "2/3", 0.25], ["N", "4e", 0, 0, 0.0912]], "relaxed_in": "r²SCAN", "starting_structure": "a calculated one from the Open Quantum Materials Database"}, "ground_state": {"method": "r²SCAN", "program": "dft", "energy_above_hull_meV_per_atom": 235, "magnetic_order": "none"}, "notes_on_the_results": {"notes": ["Without the coupling, neither edge is a threefold level that lies clear of the other bands, so no split-off energy is given.", "The remaining notes are on the crystal's structure and ground state.", "At its size, the gap in r²SCAN is typically 20 to 40% too narrow, by our tests, and can be under half the real one."]}, "run_times": {"this_property": ["r²SCAN+SOC single point with band energies (6 atoms, 400 k-points, with a search for the band edges over many further k-points): 9 s on 4 vCPUs (AMD EPYC)."]}}